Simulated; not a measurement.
{"formula": "Rb3Y3TiS8", "space_group": "R-3m", "property": "refractive index and optical absorption", "method": {"name": "r²SCAN+rVV10 by independent particles, moved to HSE06's gap, without excitons, local fields, phonons or spin–orbit coupling", "program": "dft", "known_error": "In our tests on 54 crystals with direct gaps over 1.2 eV, it missed the refractive index measured below the gap by 3% on average, while Abbe numbers were about a quarter too high, and absorption near the edge was often only half the measured."}, "notes": ["The onsets share the error of HSE06's gap. In our tests on 150 semiconductors to which it gave 1 to 4 eV, HSE06 missed the measured gap by 0.3 eV on average, and was up to about 1 eV too narrow in ionic ones.", "The remaining notes are on the crystal's structure and ground state.", "The gap in r²SCAN+rVV10 is typically 20 to 30% too narrow, by our tests."], "structure": {"cell": {"a": 7.819, "c": 23.229}, "sites": [["Rb", "9d", 0.5, 0, 0.5], ["Y", "9e", 0.5, 0, 0], ["Ti", "3a", 0, 0, 0], ["S", "6c", 0, 0, 0.2685], ["S", "18h", 0.1528, 0.8472, 0.0604]], "relaxed_in": "r²SCAN+rVV10", "starting_structure": "a calculated one from the Alexandria database"}, "values": {"refractive_index_at_long_wavelengths": 2.26, "electronic_permittivity": 5.12, "refractive_index_at_589_nm": 2.5, "refractive_index_at_589_nm_by_polarisation": {"across c": 2.6, "along c": 2.3}, "birefringence_at_long_wavelengths": 0.173, "birefringence_at_589_nm": 0.301, "abbe_number": null, "onset_of_direct_absorption_at_1_per_μm_eV": 2.37, "onset_above_band_gap_eV": 0.11, "onset_of_direct_absorption_at_10_per_μm_eV": 2.71, "direct_absorption_at_589_nm_per_μm": 0, "efficiency_of_an_ideal_solar_cell_0.5_μm_thick_by_direct_absorption_percent": 14.8}, "ground_state": {"method": "r²SCAN+rVV10", "program": "dft", "energy_above_hull_meV_per_atom": 34, "magnetic_order": "none"}, "notes_on_the_results": {"notes": ["Every transition is moved up by 0.74 eV, which makes the least direct gap 2.26 eV, as in HSE06. That is also its band gap.", "The transition across r²SCAN+rVV10's least direct gap, at Γ, is weak: its Kane energy 2|p|²/m is 0.07 eV, as a mean over polarisations (0.10 across c and 0.00 along c). That is summed over the 2 transitions within about 0.03 eV of the lowest. The first transition at that point whose mean Kane energy is 1 eV or more lies 0.78 eV higher.", "Some polarisation reaches 1 per μm at 2.36 eV, and at 2.60 eV all of them do, a spread of 0.24 eV. By axis, it is first reached at 2.36 eV across c and 2.60 eV along c.", "Up to 9 eV, the mean ε₂, smoothed by 0.1 eV, has peaks of 3.7 at 3.1 eV, 4.4 at 4.9 eV, 4.0 at 5.7 eV and 5.9 at 7.9 eV.", "The mean index rises by 0.2839 from 656 to 486 nm, for an Abbe number of 5.3, which doesn't count, since the crystal absorbs at or near those wavelengths.", "Sunlight (AM1.5G) offers 9.6 mA/cm² above the band gap of 2.26 eV, of which a film 500 nm thick on a mirror, with no reflection at its front, absorbs 8.2. With only the radiative loss of a perfect absorber with that gap, a film's efficiency would be 14.8%."]}, "run_times": {"this_property": ["HSE06 single point with band energies (15 atoms, 25 k-points, bands at 3 k-points): 12 s on 16 vCPUs (AMD EPYC).", "r²SCAN+rVV10 single point with independent-particle optics (15 atoms, 50 k-points, 154 bands, k·p interpolation between the k-points): 65 s on 4 vCPUs (Intel Xeon).", "r²SCAN+rVV10 single point with independent-particle optics (15 atoms, 50 k-points, 1 k-point for the optics, 48 empty bands): 36 s on 4 vCPUs (Intel Xeon).", "Together these used 9.9 vCPU-minutes."]}}